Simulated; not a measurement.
{"formula": "CdZnTe2", "space_group": "R3m", "property": "large polarons", "method": {"name": "r²SCAN+rVV10, by Fröhlich's model and Feynman's solution of it, from the band masses, the Born charges and the vibrations at Γ, with the response to a field in r²SCAN", "program": "dft", "known_error": "In our tests on six simple semiconductors and halides, the electrons' coupling lay within 20% of the value that follows from measurements in five (listed by Devreese, arXiv:cond-mat/0004497) and was half of it in CuCl (whose measured phonon we took from memory), and holes, edges of d or f bands and compounds of Pb, Bi or Po weren't tested."}, "notes": ["Spin–orbit coupling is left out. Where an edge is made of the levels of Te, other than s levels, it can change that carrier's mass severalfold, and the other values change with the mass.", "Masses are in electron masses, at the polar phonons' energy from each band edge, and α is the Fröhlich coupling. The model leaves out short-range forces, which can trap a carrier whatever its α.", "The remaining notes are on the crystal's structure and ground state.", "The gap in r²SCAN+rVV10 is typically 20 to 30% too narrow, by our tests.", "With spin–orbit coupling a gap in r²SCAN+rVV10 is usually too narrow, so it needn't be nearer the real one than the gap without."], "caution": "Some of these results are doubtful; see the notes after them.", "structure": {"cell": {"a": 4.446, "c": 21.933}, "sites": [["Cd", "3a", 0, 0, 0], ["Zn", "3a", 0, 0, 0.4977], ["Te", "3a", 0, 0, 0.128], ["Te", "3a", 0, 0, 0.6176]], "relaxed_in": "r²SCAN+rVV10", "starting_structure": "a calculated one from the Alexandria database"}, "values": {"electron_frohlich_coupling": 0.279, "electron_polaron_binding_meV": 6.3, "electron_polaron_mass_m_e": 0.11, "hole_frohlich_coupling": 0.587, "hole_polaron_binding_meV": 13, "hole_polaron_mass_m_e": 0.49, "mean_longitudinal_polar_phonon_meV": 22}, "ground_state": {"method": "r²SCAN+rVV10", "program": "dft", "energy_above_hull_meV_per_atom": 21, "magnetic_order": "none"}, "notes_on_the_results": {"notes": ["ε∞ is 7.74 and ε₀ is 10.6, and 1/ε∞ − 1/ε₀, as a mean over directions, is 0.0350. The longitudinal polar modes that screen most lie at about 22 meV.", "Electrons, at Γ: the conductivity mass is 0.10, and α uses ⟨√m⟩² = 0.10. Summed over the polar modes, α is 0.28, and with a mean phonon of 22 meV the length √(ħ/2mω) is 40.3 Å. The polaron is bound by 6.3 meV, and its mass is 0.11.", "Holes, at Γ: the conductivity mass is 0.44, and α uses ⟨√m⟩² = 0.47, over 2 bands. Summed over the polar modes, α is 0.59, and with a mean phonon of 23 meV the length √(ħ/2mω) is 19.0 Å. The polaron is bound by 13.3 meV, and its mass is 0.49. With the band's anisotropy, the coupling is taken to add to the polaron's mass as α = 0.66 would in a round band. By direction and band, the masses run from about 0.088 to 2.4 or more, so one mass stands for them only roughly.", "With so narrow a calculated gap, ε∞ and a light band's mass can be far off, and the polarons' values with them.", "The remaining notes are on the crystal's structure and ground state.", "Another structure of this formula, one from the Materials Project in space group I-42d, lies 18 meV per atom below the crystal."]}, "run_times": {"this_property": ["r²SCAN+rVV10 finite-difference Γ-point phonons with their ground state (4 atoms, 196 k-points): 24 s on 16 vCPUs (AMD EPYC).", "r²SCAN DFPT permittivity and Born charges with their ground state (4 atoms, 196 k-points, 784-point k-mesh for the density and further k-points of its own for the field's response): 57 s on 4 vCPUs (AMD EPYC).", "r²SCAN+rVV10 single point with band energies (4 atoms, 108 k-points, bands at 56 k-points): 10 s on 4 vCPUs (AMD EPYC).", "Together these used 11 vCPU-minutes."]}}